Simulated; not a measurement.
{"formula": "Sb2(SO4)3", "space_group": "P2_1/c", "property": "point defect", "of": {"defect": "interstitial Li"}, "method": {"name": "r²SCAN supercell at one k-point, searched from several starting structures in PBEsol, corrected for its size, and set against HSE06's band edges", "program": "VASP 6.6.1, with our DFT code for the band edges and the permittivity, and pydefect 0.10.1 for the correction"}, "notes": ["Charges from +1 to −1 were calculated, in a supercell of 136 atoms whose images lie 9.6 Å apart. There, at one mean-value k-point, away from Γ, VASP relaxed seven defect structures with PBEsol, and then, with r²SCAN, the best at each charge that the defect held. A relaxation stops, often at its first step in the second functional, once it is predicted to gain under 4 meV more in the first or 8 meV in the second, and that gain is counted. One that runs out of steps may have up to 50 meV left. The size correction (after Kumagai and Oba) uses a static permittivity of 17 to 26 by axis.", "The band edges are HSE06's, by our DFT code, 5.6 eV apart. Aligned by the mean electrostatic potential, HSE06's valence-band top lies 0.58 eV below r²SCAN's, and its conduction-band bottom 0.33 eV above r²SCAN's, whose gap is 4.67 eV with the supercell's settings. These values leave out spin–orbit coupling, which narrows the ground state's gap by 0.11 eV. Unless it is said below, a deep level stays put while those edges move, so its depth changes by that edge's shift.", "Only its likeliest places were calculated, so a lower one may have been missed. Only the nearest neighbours are listed, so longer bonds may be left out.", "The remaining notes are on the crystal's structure and ground state.", "The gap in r²SCAN is typically 20 to 30% too narrow, by our tests.", "With spin–orbit coupling a gap in r²SCAN is usually too narrow, so it needn't be nearer the real one than the gap without."], "caution": "Some of these results are doubtful; see the notes after them.", "structure": {"cell": {"a": 13.169, "b": 4.822, "c": 17.804, "beta": 126.43}, "sites": [["Sb", "4e", 0.1223, 0.1969, 0.4429], ["Sb", "4e", 0.3487, 0.0552, 0.7793], ["S", "4e", 0.1625, 0.6297, 0.6091], ["S", "4e", 0.1779, 0.6759, 0.3306], ["S", "4e", 0.4419, 0.0574, 0.6123], ["O", "4e", 0.0524, 0.5058, 0.5981], ["O", "4e", 0.0948, 0.5537, 0.2387], ["O", "4e", 0.1551, 0.5606, 0.3989], ["O", "4e", 0.1361, 0.5912, 0.0705], ["O", "4e", 0.1702, 0.5248, 0.8338], ["O", "4e", 0.2072, 0.057, 0.0666], ["O", "4e", 0.2712, 0.641, 0.7112], ["O", "4e", 0.3128, 0.5882, 0.3714], ["O", "4e", 0.3184, 0.0663, 0.5193], ["O", "4e", 0.4339, 0.5474, 0.1851], ["O", "4e", 0.4701, 0.1115, 0.3938], ["O", "4e", 0.4849, 0.1422, 0.1313]], "relaxed_in": "r²SCAN", "starting_structure": "a calculated one from the Open Quantum Materials Database"}, "values": {"stable_charges": null, "transition_levels": null, "formation_energy_with_fermi_level_at_valence_band_top_eV": null, "formation_energy_with_fermi_level_in_mid_gap_eV": null}, "ground_state": {"method": "r²SCAN", "program": "our DFT code", "energy_above_hull_meV_per_atom": 0, "magnetic_order": "none"}, "notes_on_the_results": {"notes": ["The defect's levels aren't settled, since at a charge of −1 the whole cell rearranged. Started from the same rearrangement, the perfect supercell gains nothing that matters in PBEsol, so the rearrangement is the defect's own, and reaches too far for this cell.", "The study goes on without counting those runs of the defect, so none of the numbers below is settled. As the Fermi level rises through the gap, the defect's charge goes from +1 to 0, then −1. (+1/0) lies 4.16 eV above the valence-band top and 1.42 eV below the conduction-band bottom. (0/−1) lies 4.86 eV above the valence-band top and 0.72 eV below the conduction-band bottom. A missing state could only deepen the donor level.", "At a charge of +1, it has 4 O at 2.04 to 2.35 Å. At a charge of 0, with one unpaired electron and 77% of the atoms' spin on one Sb, it has 3 O at 1.91 to 2.05 Å, and 2 O atoms have moved 0.6 to 0.8 Å off their sites. At a charge of −1, it has 4 O at 1.91 to 2.30 Å, and 2 O atoms have moved 1.1 to 1.4 Å off their sites.", "Formation energy, not settled: 0.93 eV with the Fermi level in mid-gap (−1.86 eV at the valence-band top and 1.58 eV at the conduction-band bottom), under the conditions of growth that favour the defect most, with a chemical potential, counted from the element at 0 K, of −3.68 eV for Li, in equilibrium with elemental S, solid Sb₂O(SO₄)₂ from the Materials Project and solid Li₂SO₄ from the Materials Project. Where the energy is below zero, the defect would form until it had moved the Fermi level.", "At a charge of 0 the defect can capture a hole from the valence-band top, which frees 4.16 eV. Its luminescence isn't settled, since its levels aren't, so these numbers are only for information. The atoms then move, by 7.2 amu^½ Å in mass-weighted distance, and give 1.97 eV to phonons, so the emission peaks at 2.19 eV. Of that relaxation, 0.34 eV is the correction for the cell's size, mostly for the ions' polarisation beyond it. The motion and its forces are only those within the cell. By the forces that set off that motion, the phonons' mean energy is 51 meV, and so the Huang–Rhys factor is 39. That makes the band 0.75 eV wide at half its height in the cold, and 0.86 eV at 300 K. The two states' parabolas cross 0.61 eV up, which is the classical barrier to capture without light. Any error in HSE06's gap passes into these energies.", "At a charge of −1 at least one starting structure didn't settle, or rearranged the whole cell, and is left out. At a charge of −1 the defect has more electrons than its kind usually holds. The extra electrons may be trapped on the host's atoms beside it, and no run shows whether they would be lower if trapped far away.", "These further numbers aren't settled. Another state at a charge of −1 isn't counted, since the whole cell rearranged. If it is counted, then by r²SCAN's own states, at +1, 0 and −1, (+1/−1) lies 1.79 eV below the conduction-band bottom.", "The remaining notes are on the crystal's structure and ground state.", "The ground state's band edges weren't searched for again with spin–orbit coupling, so its gap with that may be too wide."], "on_the_method": {"known_error": "This sort of defect wasn't checked systematically, but donors' levels deeper than 0.1 eV were 0.4 eV from measured ones on average, and anion vacancies' 0.6 eV; formation energies were 0.5 eV off for Schottky and Frenkel pairs, nearly all in halides, and a like calculation of neutral oxygen vacancies was 0.8 eV off."}}, "run_times": {"this_property": ["Our DFT code, r²SCAN single point (68 atoms, 12 k-points): 13 s on 16 vCPUs (AMD EPYC).", "Our DFT code, HSE06 single point with band energies (68 atoms, 8 k-points, bands at 1 k-point): 5.2 min on 32 vCPUs (AMD EPYC).", "Our DFT code, r²SCAN single point with band energies (68 atoms, 30 k-points, bands at 4 k-points): 21 s on 16 vCPUs (AMD EPYC).", "Our DFT code, r²SCAN DFPT Γ-point phonons, permittivity and Born charges with their ground state (68 atoms, 12 k-points, further k-points of its own for the field's response): 7.2 min on 16 vCPUs (AMD EPYC).", "pydefect, finite-size charge corrections, 11 runs: 2 to 3 s each on 4 vCPUs, summing to 28 s.", "Its runs, timed or not, include those on the perfect crystal, and any on an element, but not those behind its hull of competing phases."]}}